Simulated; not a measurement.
{"formula": "SrLa5Se6", "space_group": "C2/m", "property": "orbital make-up of the electronic states", "method": {"name": "r²SCAN+rVV10, with Löwdin's projections of the states", "program": "our DFT code", "known_error": "In our tests on 61 crystals, our DFT code and VASP agreed within 0.05 eV on a centre and 1 point on a share nine times in ten, but another choice of orbitals often changes a share by 10 to 60% of itself, and typically moves a centre by 0.1 eV, or by 0.3 for an early metal's d and 0.7 for a metal's p."}, "notes": ["Our DFT code projects the states on free atoms' orbitals, made orthogonal by Löwdin's method, and our own script averages over energy, so counts and shares are approximate.", "A shell's centre is the mean energy of the middle 80% of its filled states, over all its element's atoms, and its marks are the means around their 10% and 90% points. Its count includes its share of the bonds, so a formally empty shell has one too.", "Energies are from the Fermi level, and states are counted down to −12 eV, or −17 for La 5d and Se 4p. A shell may have gaps between its marks, so its centre is a mean and needn't be a level. Weight in a distant band can pull a mark far out, and the centre too.", "Densities of states are of both spins, and are converged to about 5%, except beside narrow peaks and in dips. Those at the Fermi level are averaged over about 0.1 eV, so beside a steep edge they take in its tail.", "The rest of the states lies in shells that aren't named, such as most elements' outer s, or in no orbital, as between the atoms. Most metals' empty p shells aren't projected on, so their neighbours' counts and shares take in part of that weight.", "The empty d shell of Sr is projected on for the shares, and not for the counts.", "The d shells of Sr and La are wide enough to take in part of the neighbours' states, so their weight in the filled states and at the Fermi level can be too high.", "The f shell of La is empty in the free atom, so its count is mixed in from other states, and its weight in the filled states and at the Fermi level depends much on the projection.", "These states are calculated without spin–orbit coupling, which would split Se 4p."], "structure": {"cell": {"a": 7.466, "b": 12.942, "c": 7.47, "beta": 109.52}, "sites": [["Sr", "2a", 0, 0, 0], ["La", "2d", 0, 0.5, 0.5], ["La", "4g", 0, 0.3335, 0], ["La", "4h", 0, 0.1659, 0.5], ["Se", "4i", 0.2499, 0, 0.7512], ["Se", "8j", 0.2501, 0.3334, 0.7494]], "relaxed_in": "r²SCAN+rVV10", "starting_structure": "a calculated one from the Alexandria database"}, "values": {"filled_shells": {"La 5d": {"electrons_per_atom": 2.1, "centre_eV": null, "lower_mark_eV": null, "upper_mark_eV": -0.3}, "La 4f": {"electrons_per_atom": 0.2, "centre_eV": -2.41, "lower_mark_eV": -4.6, "upper_mark_eV": -0.1}, "Se 4p": {"electrons_per_atom": 4.6, "centre_eV": -4.41, "lower_mark_eV": -5.3, "upper_mark_eV": -3.7}}, "states_at_the_fermi_level_per_eV_per_atom": 0.51, "mean_states_per_eV_per_atom_in_ranges_from_the_fermi_level": {"−1.5 to 0 eV": 0.28, "−0.3 to 0 eV": 0.44, "0 to 0.3 eV": 0.61, "0 to 1.5 eV": 1.5}, "shares_at_the_fermi_level_percent": {"La 5d": 68, "La 4f": 16, "Se 4p": 6, "Sr 4d": 5, "the rest": 5}, "states_at_the_fermi_level_per_eV_per_atom_of_its_element": {"Sr 4d": 0.3, "La 5d": 0.84, "La 4f": 0.19, "Se 4p": 0.058}}, "ground_state": {"method": "r²SCAN+rVV10", "program": "our DFT code", "energy_above_hull_meV_per_atom": 22, "magnetic_order": "none"}, "notes_on_the_results": {"notes": ["Part of La 5d lies far down, among the s bands, which pull its lower mark down to −9.4 eV, and can pull its centre too, which comes out at −3.30 eV, so neither is given as a value.", "Within 1.5 eV of the Fermi level the density of states, per eV and atom and averaged over about 0.1 eV, is highest (6.97) at the upper end of that range. Within 1.5 eV of the Fermi level it is lowest (0.058) at the lower end of that range."]}, "run_times": {"this_property": ["Our DFT code, r²SCAN+rVV10 single point with density of states, 2 runs (12 atoms, 180 k-points, 1,210-point k-mesh for the density of states): 75 to 91 s each on 16 vCPUs (AMD EPYC).", "Of these, the runs added for the analysis of the shells (methods run: r²SCAN+rVV10) used 20 vCPU-minutes.", "Of these, the runs added for the analysis of the Fermi level (methods run: r²SCAN+rVV10) used 24 vCPU-minutes.", "A calculation may also rest on runs that weren't added for it."]}}